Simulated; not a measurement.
{"formula": "Na2CaCuF6", "space_group": "P2_1/c", "property": "orbital make-up of the electronic states", "method": {"name": "r²SCAN+U (U = 3 eV on Cu), with Löwdin's projections of the states", "program": "our DFT code", "known_error": "In our tests on eleven compounds of Cr to Ni, VASP's U, which acts on other orbitals than our DFT code's, gave the d states 1 to 9 points more of the valence edge, in one made the lowest empty state another band's, and moved the d states' centre up by up to 0.4 eV and the anion's p down by up to 0.6 in the five where those were compared, while another choice of orbitals often changes a share by 10 to 60% of itself."}, "notes": ["Our DFT code projects the states on free atoms' orbitals, made orthogonal by Löwdin's method, and our own script averages over energy, so counts and shares are approximate.", "A shell's centre is the mean energy of the middle 80% of its filled states, over all its element's atoms, and its marks are the means around their 10% and 90% points. Its count includes its share of the bonds, so a formally empty shell has one too.", "What a shell has below the lowest energy that is counted, as in the 2s bands of N, O and F, is left out, so its count can be short.", "Energies are from the valence-band top, and states are counted down to −12 eV. A shell may have gaps between its marks, so its centre is a mean and needn't be a level. Weight in a distant band can pull a mark far out, and the centre too.", "The U lowers the filled states of the shell that it acts on and raises the empty ones, so these figures depend on its size.", "The shares of the highest filled and the lowest empty state are means over any states that are degenerate with them. Those within 0.3 eV can differ, since a flatter band nearby can outweigh that state.", "The rest of the states lies in shells that aren't named, such as most elements' outer s, or in no orbital, as between the atoms. Most metals' empty p shells aren't projected on, so their neighbours' counts and shares take in part of that weight.", "The empty d shell of Ca is projected on for the shares, and not for the counts.", "The d shell of Ca is wide enough to take in part of the neighbours' states, so its weight in the filled states can be too high.", "The remaining notes are on the crystal's structure and ground state.", "In our tests on five chlorides and bromides, the gap in r²SCAN with a U was up to 1.5 eV too narrow. We have tested no fluoride, whose gap may be several eV too narrow.", "r²SCAN+U can choose the wrong magnetic order, or give one to a crystal that really has none."], "caution": "The crystal's structure or ground state is in some doubt; see the notes after the results.", "structure": {"cell": {"a": 5.468, "b": 5.647, "c": 9.697, "beta": 120.68}, "sites": [["Na", "4e", 0.2846, 0.0601, 0.7589], ["Ca", "2a", 0, 0, 0], ["Cu", "2d", 0.5, 0, 0.5], ["F", "4e", 0.1127, 0.0686, 0.2508], ["F", "4e", 0.2963, 0.6876, 0.0753], ["F", "4e", 0.3918, 0.2164, 0.0676]], "relaxed_in": "r²SCAN+U (U = 3 eV on Cu)", "starting_structure": "a calculated one from the Alexandria database"}, "values": {"filled_shells": {"Cu 3d": {"electrons_per_atom": 9.1, "centre_eV": -2.75, "lower_mark_eV": -5.0, "upper_mark_eV": -0.7}, "F 2p": {"electrons_per_atom": 5.8, "centre_eV": -2.53, "lower_mark_eV": -4.1, "upper_mark_eV": -1.3}}, "shares_within_0.3_eV_of_the_valence_band_top_percent": {"Cu 3d": 55, "F 2p": 42, "Ca 3d": 1, "the rest": 2}, "shares_within_0.3_eV_of_the_conduction_band_bottom_percent": {"Cu 3d": 79, "F 2p": 17, "Ca 3d": 1, "the rest": 3}, "shares_of_the_highest_filled_state_percent": {"Cu 3d": 54, "F 2p": 44, "the rest": 2}, "shares_of_the_lowest_empty_state_percent": {"Cu 3d": 80, "F 2p": 15, "Ca 3d": 1, "the rest": 3}, "other_spins_edge_below_the_valence_band_top_eV": 0.54, "other_spins_edge_above_the_conduction_band_bottom_eV": 2.61, "top_and_bottom_have_opposite_spins": false}, "ground_state": {"method": "r²SCAN+U", "program": "our DFT code", "energy_above_hull_meV_per_atom": 55, "magnetic_order": "ferromagnetic", "kind_of_order_is_decided_in_this_method": false}, "notes_on_the_results": {"notes": ["The remaining notes are on the crystal's structure and ground state.", "The magnetic order is undecided, since the lowest states are too close to rank with confidence.", "The electrons with a U may settle in several states, and this is the lowest that a search found in this cell."]}, "run_times": {"this_property": ["Our DFT code, r²SCAN+U single point with density of states, 2 runs (20 atoms, 75 k-points, 700-point k-mesh for the density of states, spin-polarised): 1.8 to 2.1 min each on 16 vCPUs (Intel Xeon).", "Of these, the runs added for the analysis of the shells (methods run: r²SCAN+U) used 33 vCPU-minutes.", "Of these, the runs added for the analysis of the band edges (methods run: r²SCAN+U) used 29 vCPU-minutes.", "A calculation may also rest on runs that weren't added for it."]}}